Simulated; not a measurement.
{"material": "amorphous Ge₈₅Si₁₀La₅ oxide", "nominal_atomic_percent": {"Ge": 28.57, "La": 1.68, "O": 66.39, "Si": 3.36}, "how_its_cells_were_made": "The learned potential PET-MAD-S 1.6 cooled 6 melts of about 100 atoms (starting temperature 3200 to 3800 K) at 70 to 83 K/ps, with its pressure corrected to DFT's, to 45% of their starting temperature, and then to 300 K in a few ps. VASP, in r²SCAN+rVV10 without spin, then relaxed each glass's atoms and volume at 0 K. Springs kept the hot anions from pairing. So fast a quench leaves more disorder than a real glass has, and the composition may really crystallise or unmix.", "cell": "Number 6 of 6. One cell's values scatter about the glass's.", "atoms_in_the_cell": {"Ge": 29, "La": 2, "O": 67, "Si": 3}, "structure": {"method": "A learned potential's quench, last relaxed in r²SCAN+rVV10 by our DFT code.", "cubic_cell_side_angstrom": 11.43, "positions_angstrom": {"Ge": [[9.61, 10.45, 7.23], [8.17, 10.35, 3.09], [5.06, 1.67, 3.86], [6.87, 5.94, 2.75], [6.45, 2.34, 1.33], [2.32, 11.23, 3.53], [7.3, 9.08, 5.99], [3.11, 4.28, 8.72], [2.83, 8.36, 4.73], [0.4, 5.83, 0.67], [1.17, 1.49, 9.32], [10.18, 1.47, 11.22], [2.74, 11.39, 7.08], [5.1, 6.87, 6.29], [8.76, 7.18, 9.97], [9.74, 7.7, 2.64], [6.82, 0.41, 7.29], [8.2, 1.79, 3.73], [4.92, 10.14, 9.03], [0.07, 9.43, 4.73], [5.27, 7.2, 9.35], [9.46, 9.81, 0.2], [5.43, 4.89, 11.41], [1.69, 1.26, 1.28], [2.88, 4.23, 1.72], [9.63, 4.35, 10.41], [11.25, 8.92, 9.5], [8.56, 5.31, 7.59], [2.18, 7.15, 9.73]], "La": [[4.37, 1.61, 10.41], [4.64, 10.16, 1.49]], "O": [[2.46, 11.24, 5.42], [3.8, 1.29, 7.63], [8.57, 0.45, 7.27], [10.65, 10.46, 5.86], [4.05, 3.83, 7.32], [10.89, 1.6, 9.62], [9.09, 0.07, 0.03], [1.42, 8.54, 8.97], [2.2, 5.78, 8.64], [5.96, 8.73, 8.89], [3.78, 7.7, 10.13], [6.7, 7.45, 5.92], [9.43, 9.41, 1.98], [1.27, 4.91, 1.84], [5.66, 0.89, 0.77], [7.9, 6.68, 8.49], [2.85, 2.67, 0.92], [3.48, 4.4, 3.33], [10.56, 8.03, 4.1], [4.3, 4.14, 9.97], [9.5, 4.31, 8.66], [5.39, 2.89, 2.64], [8.55, 9.06, 7.2], [8.76, 5.76, 10.99], [2.02, 0.94, 10.74], [10.39, 7.4, 9.35], [10.6, 6.8, 1.44], [3.93, 5.31, 0.81], [6.25, 10.47, 6.31], [8.13, 9.32, 4.48], [8.84, 2.95, 4.86], [11.1, 9.45, 11.18], [1.75, 1.46, 3.08], [4.34, 10.57, 10.59], [4.23, 0.27, 3.34], [2.46, 11.1, 1.52], [9.09, 2.86, 11.13], [8.34, 8.67, 10.84], [6.83, 10.22, 2.09], [10.46, 10.27, 8.74], [5.28, 6.61, 3.09], [4.09, 8.25, 5.95], [6.09, 3.21, 11.26], [1.9, 3.05, 8.97], [9.13, 0.32, 3.53], [9.38, 5.4, 5.99], [3.17, 9.5, 3.47], [1.33, 8.58, 5.61], [2.79, 6.83, 3.9], [6.08, 0.07, 8.86], [11.36, 1.55, 1.05], [4.66, 5.5, 5.33], [7.3, 4.41, 6.7], [8.04, 2.34, 2.06], [11.28, 4.64, 10.93], [4.95, 6.28, 7.92], [4.26, 2.39, 5.2], [1.41, 6.97, 11.27], [6.17, 2.01, 6.99], [6.11, 6.29, 10.55], [3.62, 10.07, 7.86], [0.66, 10.41, 3.47], [6.68, 5.0, 1.33], [1.28, 0.37, 7.97], [6.69, 1.13, 4.33], [7.41, 4.91, 4.04], [8.08, 7.19, 2.62]], "Si": [[4.05, 5.81, 3.86], [8.23, 4.4, 5.32], [4.6, 2.43, 6.76]]}}, "density": {"method": "The volume that VASP's r²SCAN+rVV10 gave after the learned potential's quench.", "known_error": "It was 4% from the measured density (root mean square) in 45 oxide glasses and dense films.", "g_per_cm3": 3.94}, "thermal_conductivity": {"method": "Calculated by the harmonic theory of Allen and Feldman, in r²SCAN+rVV10 without spin, by our plane-wave PAW DFT code. That relaxed the cell's atoms again at its volume, to 0.003 eV/Å, and found its force constants by perturbation theory, at 500 eV and Γ. They were interpolated to 4×4×4 wavevectors, with the long-ranged forces of the Born charges. A mode's diffusivity sums its couplings to the others by the heat flux, and we gave that sum's delta function a Gaussian's standard deviation of 1.1 meV, which is four spacings of the lower half of the modes. The modes have Bose–Einstein statistics, and the structure is frozen at every temperature. Anharmonicity, the long free paths of sound waves, any electrons' heat and a film's interfaces are left out.", "known_error": "It usually reads low, and it failed its check on films. For about 55 bulk oxide glasses at room temperature, it gave a median 0.8 of the measured value, and 0.65 to 1.1 for eight in ten. About a quarter of those were measured as diffusivities, which we multiplied by our own heat capacities. For 19 oxide and nitride films the median was 0.8 too, but that range was 0.5 to 1.6, and it predicted the changes between one laboratory's films no better than assuming none. In–Zn and In–Ga–Zn oxides read 0.45 to 0.75, and no oxide of Hf or Zr could be checked. Other temperatures are nearly unchecked, and the cold values can be much lower still, as Si₃N₄'s was at 100 K.", "at_300_k_w_per_m_k": 0.567, "along_x_y_and_z_at_300_k_w_per_m_k": [0.517, 0.555, 0.63], "by_temperature_w_per_m_k": {"100 K": 0.352, "150 K": 0.446, "200 K": 0.502, "250 K": 0.54, "300 K": 0.567, "400 K": 0.603, "500 K": 0.624, "600 K": 0.638}}, "dielectric_response": {"method": "Perturbation theory in r²SCAN+rVV10 by our DFT code, on a shifted 2×2×2 mesh, with the ions' part from the harmonic modes at Γ. One soft mode can dominate that part in a cell.", "known_error": "These weren't themselves checked against measurements. In 356 oxide cells both constants were a median 2% above those of a method in VASP, whose static constant erred by about 25% against measured oxides. That one was 1.6 to 1.8 times too high for five of nine films with much La or Zr, and only 0.4 to 0.6 of the four highest measured constants, those of Nb₂O₅, SrTa₂O₆, LaLuO₃ and a bismuth borate.", "electronic_dielectric_constant": 2.81, "static_dielectric_constant": 6.8, "mean_born_charges_e": {"Ge": 3.34, "La": 3.82, "O": -1.7, "Si": 3.2}}, "run_times": ["r²SCAN+rVV10 relaxation, perturbation theory with a field and Allen–Feldman sums in our DFT code (101 atoms): 708 s on 16 vCPUs (AMD EPYC)."]}